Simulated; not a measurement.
{"formula": "AuInS2", "space_group": "P2_1", "property": "electric field gradients and quadrupole couplings", "method": {"name": "r²SCAN+rVV10", "program": "dft", "known_error": "These runs use's own PAW data, which differ from the ground state's."}, "notes": ["The gradients are for atoms at rest. Vzz is the tensor's principal value of largest size. A coupling is the size of eQVzz/h, for the isotope's tabulated quadrupole moment Q (Stone, IAEA, INDC(NDS)-0833, 2021). A site's number counts its element's sites in the structure's order.", "Spin–orbit coupling is left out, which can move the gradients at and beside Au and In. In our tests it moved some heavy elements' by next to nothing, and Bi's in Bi₂Se₃ by over half.", "The remaining notes are on the crystal's structure and ground state.", "With spin–orbit coupling a gap in r²SCAN+rVV10 is usually too narrow, so it needn't be nearer the real one than the gap without."], "caution": "The crystal's structure or ground state is in some doubt; see the notes after the results.", "values": {"sites": {"Au": {"Vzz_1e21_V_per_m2": -45.0, "asymmetry": 0.37, "Vzz_axis": "towards a neighbouring S", "isotope": "197Au", "quadrupole_coupling_size_MHz": 595, "highest_NQR_line_MHz": 304}, "In": {"Vzz_1e21_V_per_m2": 8.19, "asymmetry": 0.5, "isotope": "115In", "quadrupole_coupling_size_MHz": 153, "highest_NQR_line_MHz": 25.0}, "S1": {"Vzz_1e21_V_per_m2": 4.68, "asymmetry": 0.06, "isotope": "33S", "quadrupole_coupling_size_MHz": 7.85, "highest_NQR_line_MHz": 3.93}, "S2": {"Vzz_1e21_V_per_m2": -4.3, "asymmetry": 0.46, "isotope": "33S", "quadrupole_coupling_size_MHz": 7.21, "highest_NQR_line_MHz": 3.73}}}, "structure": {"cell": {"a": 3.728, "b": 6.038, "c": 8.717, "beta": 100.22}, "sites": [["Au", "2a", -0.0018, 0, 0.0013], ["In", "2a", 0.2875, 0.1791, 0.5938], ["S", "2a", 0.1196, 0.7476, 0.2009], ["S", "2a", 0.2978, 0.76, 0.6027]], "relaxed_in": "r²SCAN+rVV10", "starting_structure": "a calculated one from the Alexandria database"}, "ground_state": {"method": "r²SCAN+rVV10", "program": "dft", "energy_above_hull_meV_per_atom": 59, "magnetic_order": "none"}, "notes_on_the_results": {"notes": ["By Löwdin's projections in the DFT code, Au's d orbitals hold 9.69 electrons, and dxy + dx²−y² − (dxz + dyz)/2 − dz² is +0.24, with z along the axis of Vzz. These counts move charge from anions to cations, so they compare only between sites with like neighbours, and to about 0.03 electron. A positive imbalance makes Vzz more positive, but uneven p orbitals, which aren't counted, often outweigh it.", "The gradient at Au is less sure than the known error says. Those of linear gold(I) were 11 to 38% too small, and those of square-planar gold(III) up to 1.9 mm/s off, most of all where the measured one is near zero.", "The remaining notes are on the crystal's structure and ground state.", "The crystal lies 59 meV per atom above another structure of this formula, one from OQMD in space group R-3m.", "At its size, the gap in r²SCAN+rVV10 is typically 20 to 40% too narrow, by our tests, and can be under half the real one."]}, "run_times": {"this_property": ["r²SCAN+rVV10 single point with electric field gradients (8 atoms, 200 k-points): 38 s on 4 vCPUs (Intel Xeon).", "r²SCAN+rVV10 single point (8 atoms, 200 k-points): 58 s on 4 vCPUs (Intel Xeon).", "Together these used 6.4 vCPU-minutes."]}}